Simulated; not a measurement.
{"formula": "C4H4N6O5", "space_group": "P2_1/c", "property": "Bader charges", "method": {"name": "r²SCAN+rVV10, with Bader's analysis of the density", "program": "our DFT code", "known_error": "In our tests on over 100 crystals, our DFT code's and VASP's mean charges of an element differed by 0.01 e in the median, and by about 0.3 e at most, in perchlorates, where our DFT code's match a calculation with all the electrons."}, "notes": ["Sites are numbered by element in the order of the structure's list, and are given only where an element's atoms differ by 0.05 e or more.", "A Bader charge is not an oxidation state: in a salt it's usually smaller, and in an alloy it also counts how the atoms share the space.", "Our own script averages the atoms' charges, and gives any maximum of the density on a bond between two like atoms of a non-metal or metalloid to those atoms."], "caution": "The crystal's structure or ground state is in some doubt; see the notes after the results.", "values": {"mean_charges_e": {"C": 1.08, "H": 0.52, "O": -0.53, "N": -0.63}, "charges_of_unlike_sites_e": {"C1": 1.02, "C2": 1.16, "C3": 1.14, "C4": 1.02, "O1": -0.48, "O2": -0.65, "O3": -0.52, "O4": -0.48, "O5": -0.5, "N1": 0.37, "N2": -0.68, "N3": -1.29, "N4": -1.27, "N5": -1.29, "N6": 0.36}, "mean_basin_volumes_Å3": {"C": 6.4, "H": 2.4, "O": 15.1, "N": 11.1}}, "structure": {"cell": {"a": 5.67, "b": 15.347, "c": 9.136, "beta": 116.95}, "sites": [["C", "4e", 0.0285, 0.115, 0.1933], ["C", "4e", 0.1022, 0.6415, 0.6308], ["C", "4e", 0.1985, 0.0802, 0.1311], ["C", "4e", 0.2476, 0.6741, 0.5508], ["H", "4e", 0.0204, 0.6249, 0.8202], ["H", "4e", 0.3166, 0.6822, 0.8657], ["H", "4e", 0.4859, 0.0188, 0.3269], ["H", "4e", 0.5126, 0.0159, 0.1409], ["O", "4e", 0.0687, 0.6323, 0.0895], ["O", "4e", 0.2632, 0.0642, 0.9005], ["O", "4e", 0.2644, 0.0504, 0.4445], ["O", "4e", 0.399, 0.2142, 0.7075], ["O", "4e", 0.4234, 0.234, 0.4341], ["N", "4e", 0.0769, 0.0988, 0.3606], ["N", "4e", 0.1223, 0.0957, 0.9676], ["N", "4e", 0.1539, 0.6491, 0.7855], ["N", "4e", 0.1814, 0.6612, 0.3957], ["N", "4e", 0.4157, 0.0336, 0.2067], ["N", "4e", 0.4903, 0.7214, 0.6425]], "relaxed_in": "r²SCAN+rVV10", "starting_structure": "a measured one from the Crystallography Open Database"}, "ground_state": {"method": "r²SCAN+rVV10", "program": "our DFT code", "energy_above_hull_meV_per_atom": 535, "magnetic_order": "none"}, "notes_on_the_results": {"notes": ["The remaining notes are on the crystal's structure and ground state.", "Its volume ends 5% smaller than in the measured structure from which it began. The calculation leaves out thermal and zero-point expansion.", "In our tests on crystals of molecules, so narrow a gap in r²SCAN+rVV10 was typically 25 to 40% narrower than HSE06's, which may itself be too narrow."]}, "run_times": {"this_property": ["Our DFT code, r²SCAN+rVV10 single point with Bader charges (76 atoms, 60 k-points): 38 s on 16 vCPUs (Intel Xeon)."]}}